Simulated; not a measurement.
{"formula": "Sc2RuAu", "space_group": "Fm-3m", "property": "Mössbauer parameters", "of": {"nucleus": "197Au"}, "method": {"name": "r²SCAN", "program": "dft", "known_error": "In our tests on ten salts, and no alloy, its splittings missed the measured ones by 0.4 mm/s on average, and by as much where they were small."}, "notes": ["The parameters are for atoms at rest. They are calculated with harder PAW data than usual. Velocities are for the γ ray of 77.3 keV.", "The line was fitted to shifts from −1.47 to +2.45 mm/s, so one outside that range may be further off.", "The values leave out spin–orbit coupling."], "structure": {"cell": {"a": 6.565}, "sites": [["Sc", "8c", 0.25, 0.25, 0.25], ["Ru", "4a", 0, 0, 0], ["Au", "4b", 0.5, 0.5, 0.5]], "relaxed_in": "r²SCAN", "starting_structure": "a calculated one from the Materials Project"}, "values": {"sites": {"Au": {"isomer_shift_mm_per_s": null, "quadrupole_splitting_mm_per_s": 0}}}, "ground_state": {"method": "r²SCAN", "program": "dft", "energy_above_hull_meV_per_atom": 86, "magnetic_order": "none"}, "notes_on_the_results": {"notes": ["At Au the isomer shift comes out as +5.26 mm/s.", "By Löwdin's projections, Au's d orbitals hold 9.55 electrons. These counts move charge from anions to cations, so they compare only between sites with like neighbours, and to about 0.03 electron.", "The isomer shift is against a source in Pt, from the density at the nucleus by a straight line that is fitted to the measured shifts of 12 sites. It misses those by nearly a fifth of their range, so the shift isn't given as a value.", "The remaining notes are on the crystal's structure and ground state.", "The crystal lies 86 meV per atom above another structure of this formula, one from Alexandria in space group P4/mmm."]}, "run_times": {"this_property": ["r²SCAN single point with electric field gradients, 2 runs (4 atoms, 800 eV cutoff): 23 s (18×18×18 k-mesh) and 40 s (24×24×24 k-mesh) on 4 vCPUs (AMD EPYC).", "r²SCAN single point (4 atoms, 14×14×14 k-mesh): 9 s on 4 vCPUs (AMD EPYC).", "Together these used 4.8 vCPU-minutes."]}}